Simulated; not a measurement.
{"formula": "RbKZn2As2", "space_group": "P-3m1", "property": "effective masses", "method": {"name": "r²SCAN+rVV10 without spin–orbit coupling or phonons, as the bare bands' conductivity masses, averaged over each edge's carriers at 300 K", "program": "The DFT code and BoltzTraP2 26.3.1", "known_error": "In our tests against HSE06 with spin–orbit coupling, r²SCAN's mean masses were 8% off for the electrons of 12 semiconductors and 13% off for the holes of nine, which were mostly too light."}, "notes": ["A carrier's mass is the harmonic mean over directions.", "The distance to the next band is the least at one k-point, among the states within 0.1 eV of the edge.", "Spin–orbit coupling splits a degenerate valence top, and can make the holes' density-of-states mass lighter."], "caution": "Some of these results are doubtful; see the notes after them.", "values": {"electron_mass_mₑ": 0.099, "electron_masses_by_direction_mₑ": {"in the ab plane": 0.074, "along c": 0.32}, "electron_density_of_states_mass_mₑ": 0.11, "effective_density_of_conduction_states_at_300_K_per_cm3": 9.4e+17, "conduction_bottom_at": "Γ", "distance_to_the_next_conduction_band_eV": 0.52, "hole_mass_mₑ": 0.4, "hole_masses_by_direction_mₑ": {"in the ab plane": 0.27, "along c": 6.8}, "hole_density_of_states_mass_mₑ": 1.1, "effective_density_of_valence_states_at_300_K_per_cm3": 3e+19, "valence_top_at": "Γ", "distance_to_the_next_valence_band_eV": 0.0}, "structure": {"cell": {"a": 4.207, "c": 10.465}, "sites": [["Rb", "1a", 0, 0, 0], ["K", "1b", 0, 0, 0.5], ["Zn", "2d", "1/3", "2/3", 0.2596], ["As", "2d", "1/3", "2/3", 0.7414]], "relaxed_in": "r²SCAN+rVV10", "starting_structure": "a calculated one from the Open Quantum Materials Database"}, "ground_state": {"method": "r²SCAN+rVV10", "program": "dft", "energy_above_hull_meV_per_atom": 0, "magnetic_order": "none"}, "notes_on_the_results": {"notes": ["Two bands meet at the valence top, to within 5 meV.", "A check of the slopes at some points suggests that the interpolation makes the holes about 7% too light.", "The remaining notes are on the crystal's structure and ground state.", "At its size, the gap in r²SCAN+rVV10 is typically 20 to 40% too narrow, by our tests, and can be under half the real one."]}, "run_times": {"this_property": ["r²SCAN+rVV10 single point with band energies, 4 runs (6 atoms, 144 k-points): from 9 s (bands at 50 k-points) to 30 s (bands at 137 k-points) on 4 vCPUs, summing to 78 s.", "r²SCAN+rVV10 single point with band energies, 2 runs (6 atoms, 144 k-points, bands at 320 k-points): 5 to 7 s each on 16 vCPUs (AMD EPYC).", "BoltzTraP2, band interpolation and Boltzmann transport (6 atoms, 5 bands, 339 irreducible k-points): 23 s on 4 vCPUs (Intel Xeon).", "Together these used 9.9 vCPU-minutes."]}}